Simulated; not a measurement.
{"formula": "NaNi(SO4)2", "space_group": "P-3", "property": "magnetic ground state among collinear orders", "method": {"name": "r²SCAN+U (U = 2.4 eV on Ni)", "program": "dft", "known_error": "On oxides and halides with a U in our tests, it told rightly whether a magnet has a net moment or is an antiferromagnet in 158 of 184, missed measured ordered moments by 0.3 μB on average, and gave an order to 10 of 11 that really have none. Its competing phases and elements may have used any of our builds. Put on one zero, their energies agreed within 0.13 meV per atom in nine of ten, but about one magnetic run in fifty ended in another state."}, "notes": ["The moments are spins alone, and a site's is that within a sphere whose radius is about 0.4 of its atom's shortest bond.", "A label such as O1 counts that element's sites, in the structure's order.", "In our tests on oxides, the gap in r²SCAN with a U missed measured ones by 0.5 eV on average, and was about as often too wide as too narrow."], "caution": "Some of these results are doubtful; see the notes after them.", "values": {"magnetic_order": "antiferromagnetic", "kind_of_order_is_decided_in_this_method": true, "net_moment_μB_per_formula_unit": 0.0, "site_moments_μB": {"Ni": [1.4, -1.4], "O1": [0.07, -0.07], "O2": [0.06, -0.06]}, "list_of_orders": [{"order": "the ground state's order (spins opposed in none of the Ni–Ni pairs at 4.66 Å, all at 4.72 Å and all at 7.34 Å)", "energy_meV_per_magnetic_atom": -1.8}, {"order": "spins opposed in none of the Ni–Ni pairs at 4.66 Å, all at 4.72 Å and none at 7.34 Å", "energy_meV_per_magnetic_atom": -1.0}, {"order": "parallel spins", "energy_meV_per_magnetic_atom": 0}, {"order": "spins opposed in none of the Ni–Ni pairs at 4.66 Å, none at 4.72 Å and all at 7.34 Å", "energy_meV_per_magnetic_atom": 2.2}, {"order": "spins opposed in all of the Ni–Ni pairs at 4.66 Å, none at 4.72 Å and none at 7.34 Å", "energy_meV_per_magnetic_atom": 7.6}]}, "structure": {"cell": {"a": 4.712, "c": 7.34}, "sites": [["Na", "1a", 0, 0, 0], ["Ni", "1b", 0, 0, 0.5], ["S", "2d", "1/3", "2/3", 0.2689], ["O", "2d", "1/3", "2/3", 0.0707], ["O", "6g", 0.0507, 0.3541, 0.3338]], "relaxed_in": "r²SCAN+U (U = 2.4 eV on Ni)", "starting_structure": "a calculated one from the Alexandria database"}, "ground_state": {"method": "r²SCAN+U", "program": "dft", "energy_above_hull_meV_per_atom": 86}, "notes_on_the_results": {"notes": ["By their coarse meshes of k-points, the list's energies can be several meV off.", "Spins are opposed in 2/3 of the Ni–Ni pairs at 4.71 Å. The spins form alternating (011) layers, 3.6 Å apart.", "This is the lowest state found from 16 collinear starts. The list's distances and energies, per Ni, are from rougher runs with fewer k-points, on one structure close to the final one. With the two compared states relaxed and with the full k-points, this state lies 1.6 meV per Ni below parallel spins. The list leaves out further states, from +11.1 up.", "The starting structure's symmetry leaves electrons in a partly filled degenerate level, so strains that split it were tried too, and led to this state. Parallel spins weren't found with the same distortion, so the small difference between the two may hold more than a coupling of the spins.", "A distortion to a lower symmetry strains the crystal by up to 2.1% and shifts atoms by up to 0.07 Å, which is averaged out in the structure that is given. Before that averaging, Ni has 6 O (2 at 1.93, 2 at 1.94 and 2 at 2.08 Å).", "The electrons with a U may settle in several states, and this is the lowest that a search found in this cell. A run that starts from free atoms' orbitals, with high parallel spins, ends instead in a metal. That lies 10 meV per atom above the lowest state that a search of the orbitals finds, with both on a starting guess that a learned potential had relaxed and DFT hadn't."]}}